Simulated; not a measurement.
{"film": "amorphous InGaZnO₄ of low density (4.75 g/cm³)", "defect": "two H in an oxygen vacancy", "method": "Plane-wave PAW DFT in VASP 6.6.1, with the potentials In_d, Ga_d_GW, Zn, O and H, at 450 eV, in a periodic amorphous cell of about 72 metal atoms, made self-consistent at the one k-point (¼, ¼, ¼). Each run begins with a rough one in PBEsol, which in a charged cell gives a BRMIX warning, as it starts from neutral atoms. Every run is a single point at a structure that r²SCAN relaxed in our DFT code, in a cell that a learned potential had quenched. A defect's structure is a minimum from a search about one site. It needn't be the lowest there, nor its charge the stable one. The cell has one defect for about 100 O, and a uniform background cancels any charge. Its O are matched to the perfect film's by the least movement, which also names any vacant site, and a distance from the defect is from the nearest of that site and its H. r²SCAN and LAK are meta-GGAs, and HSE06 is a screened hybrid. A shift is a core electron's binding energy, as XPS sees it, less its element's mean in the perfect cell. An initial-state shift has no hole, and is that of the depth of r²SCAN's 1s level, for the metals too. A shift with the hole comes from the cost in total energy of taking an electron from one atom's O 1s, In 3d, Ga 2p or Zn 2p shell and out of the cell, while the valence electrons relax, without spin, and the atoms and the other core electrons are held. That cost less the 1s level's depth is set against its mean over eight O, or two atoms of that metal, drawn at random from the perfect cell, and the difference is added to the initial-state shift. A defect's cell is aligned with the perfect one on the levels of the half of the atoms that lie furthest from the defect. The atoms described are any hydroxyl's O, the nearest metal to any H on metal and, where electrons are trapped, the nearby metal or pair of metals whose spheres gain most s electrons in r²SCAN. Beside an H, those must also match the metals that hold the electrons in our DFT code. If that leaves no O or no metal, the most changed one is added, which is that within 4 Å whose 1s level the defect moves most, up or down. In, Ga and Zn count as bonded to O within 2.65, 2.35 and 2.5 Å, and to H within 2.45, 2.2 and 2.25, and H to O within 1.3.", "film's_making": "The film is modelled by 8 cubic, periodic and stoichiometric cells of 168 atoms, with no surface and no hydrogen of their own. A learned potential cooled each from a melt, at 10 K/ps from 1,900 to 700 K, in a swollen box that it then released, which left it less dense, with wider voids. r²SCAN relaxed the cells to zero pressure, though a cube keeps a shear stress of about 1 GPa, and aged them: it put a vacancy (neutral, and +2) or a proton at each O, or a hydride beside each metal atom, relaxed, undid that and relaxed again, and kept any form that was over 0.04 eV lower with no O–O or metal–metal bond. A wider search can still find lower ones. A sputtered or ALD film isn't made so, and its structure may differ.", "known_errors": "An initial-state shift can have the wrong sign beside a defect: in our first 450 or so defects, r²SCAN's hole added 0.4 to 1.0 eV at a hydroxyl, and took 0.3 to 1.0 eV from a metal with trapped electrons, 0.2 ± 0.1 from a hydride's metal and 0.1 ± 0.2 from an O beside a vacancy. Beside a charged defect that was alone, with no free carriers, the shifts would be roughly 0.2 eV higher for each positive charge and lower for each negative one, which can be 100% of them, and that isn't added. The few drawn atoms leave the zero of the shifts with a hole unsure by about 0.04 eV, or 8% of a shift of 0.5 eV. In five defects' cells, a cutoff of 600 eV or four k-points moved r²SCAN's shifts by at most 0.01 eV, or 2% of their mean size. Between gases, such shifts were within about 5% of those of PySCF with all electrons, though each metal had only two or three gases. No larger cell was tried, and no second code has repeated a film.", "lab_check": "Against hydroxyls' measured O 1s shifts in eight crystalline hydroxides and oxyhydroxides, r²SCAN's were 14% (0.16 eV) off on average, mostly too small, which passes our bar of 25%. LAK's and HSE06's were 12% off. In amorphous InGaZnO₄, ZnGa₂O₄ and ZnAl₂O₄, seven separations of O 1s from a metal's line, less the same in that metal's own oxide, were 92% (0.23 eV) off in r²SCAN, which misses that bar, though the sources themselves scatter by 0.1 to 0.3 eV. The shifts of metal–metal bonds in GaSe and InSe had the right sign and were 33% too small, but are too few for a test. No shift at a vacancy or a hydride was checked.", "series": "XPS shifts: pairs of H in oxygen vacancies in amorphous InGaZnO₄ of low density (4.75 g/cm³)", "cell": {"name": "cell 5, site 150", "atoms_with_no_defect": "In24 Ga24 Zn24 O96", "side_Å": 13.77, "film's_density_g/cm³": 4.75}, "charge": "+2", "hydrogen_is": "one H on metal and a hydroxyl", "metals_about_the_vacant_site_in_the_perfect_film": "In2Ga", "atoms_within_4_Å_of_the_defect_or_described_below,_by_their_numbers_in_this_cell,_xyz_in_Å": "the vacant site: 0.35 0.00 0.04; H 167: 0.00 0.00 0.00; H 168: -3.39 0.42 2.41; O 140: -3.06 1.21 2.85; Ga 28: -0.14 0.91 -1.36; In 23: -0.13 -1.72 0.94; In 17: 2.60 -0.43 -0.59; Ga 34: -1.11 1.28 2.66; Ga 43: -4.28 1.84 4.20; O 133: 1.22 -0.07 -2.29; O 146: 1.98 -1.71 0.95; O 86: -0.83 -0.53 2.52; O 78: -1.89 0.91 -1.83; O 164: -0.76 2.42 1.27; O 135: 0.62 2.56 -1.25; O 162: -5.35 0.42 4.70; O 132: -1.27 -2.80 -0.42; O 157: 3.19 1.39 -0.13; O 141: -2.73 -1.97 4.56; Ga 31: -4.33 -1.06 5.19; O 74: -4.16 -2.71 1.37; O 96: -5.37 3.22 3.74; O 99: -3.20 2.26 5.61; Zn 53: -2.39 3.75 0.95; O 73: -2.68 4.13 2.80; Zn 62: 2.48 2.92 -1.25; O 121: -0.33 1.92 4.19; O 76: -3.73 3.19 -0.26; Ga 27: 3.16 2.32 1.42; O 95: 3.25 -2.02 -1.65; In 1: -3.81 -3.37 3.33; O 80: 0.11 -3.12 2.50; O 134: -5.36 -2.40 4.41", "atoms": [{"line": "O 1s of atom 140", "is": "a hydroxyl's O", "neighbours_(and_how_many_O_each_metal_has)": "Ga at 1.92 Å (4 O), Ga at 1.96 Å (4 O); H at 0.967 Å", "from_the_defect_Å": 0.97, "in_the_perfect_film": "Ga at 1.83 Å (4 O), Ga at 1.87 Å (4 O), Zn at 2.07 Å (4 O)", "moved_from_there_Å": 0.3, "initial-state_shift_in_r²SCAN_eV": 1.52, "of_which_the_change_from_the_perfect_film_eV": 1.9, "shift_with_the_hole_eV": {"r²SCAN": 2.51, "LAK": 2.62, "HSE06": 2.56}}, {"line": "Ga 2p of atom 28", "is": "the nearest metal to an H on metal", "neighbours": "O at 1.81, 1.83 and 1.91 Å; H at 1.64 Å; nearest metal In at 3.14 Å", "from_the_defect_Å": 1.64, "in_the_perfect_film": "O at 1.81, 1.82, 1.83 and 1.90 Å; nearest metal In at 3.00 Å", "moved_from_there_Å": 0.1, "initial-state_shift_in_r²SCAN_eV": 0.7, "of_which_the_change_from_the_perfect_film_eV": 0.88, "shift_with_the_hole_eV": {"r²SCAN": 0.46, "LAK": 0.47, "HSE06": 0.49}}], "other_atoms_within_4_Å": {"columns": "the atom (and its neighbours), its distance from the defect in Å, its initial-state shift in r²SCAN, and the change in that from the perfect film, in eV", "rows": ["In 23 (4 O and 1 H, was 5 O) 1.97 0.43 0.71", "In 17 (4 O, was 5 O) 2.37 0.67 0.81", "Ga 34 (4 O) 2.44 0.42 0.55", "Ga 43 (4 O) 2.45 0.24 0.46", "O 133 (In2GaZn) 2.49 0.84 0.72", "O 146 (In2Zn2) 2.53 0.33 0.62", "O 86 (In2Ga) 2.71 0.26 0.42", "O 78 (Ga2Zn) 2.78 0.39 0.17", "O 164 (Ga2Zn) 2.84 0.19 0.33", "O 135 (GaZn2) 2.88 0.27 0.44", "O 162 (Ga2Zn) 3.02 0.08 0.14", "O 132 (In2Zn) 3.10 0.58 0.25", "O 157 (InGaZn) 3.17 0.62 0.38", "O 141 (In2Ga, was In3Ga) 3.29 0.38 -0.03", "Ga 31 (4 O) 3.29 0.45 -0.01", "O 74 (In2Zn) 3.38 -0.42 0.07", "O 96 (Ga2Zn) 3.68 0.36 0.20", "O 99 (InGaZn) 3.70 0.16 0.19", "Zn 53 (4 O) 3.77 0.03 0.36", "O 73 (GaZn2) 3.80 -0.22 0.34", "Zn 62 (4 O) 3.84 0.65 0.24", "O 121 (GaZn3) 3.85 0.37 0.22", "O 76 (GaZn2) 3.86 0.15 0.05", "Ga 27 (4 O) 3.89 0.19 0.15", "O 95 (In2Zn) 3.92 0.31 0.42", "In 1 (5 O) 3.92 -0.01 -0.01", "O 80 (In3Zn) 3.98 0.28 0.28", "O 134 (InGa2) 3.98 0.15 -0.02"]}, "initial-state_shifts_in_r²SCAN_of_the_cell's_94_O_other_than_a_hydroxyl's": {"mean_change_from_the_perfect_film_of_the_19_within_4_Å_eV": 0.27, "greatest_eV": {"here": 0.97, "at_the_same_sites_in_the_perfect_film": 0.91}, "number_over_+0.8_eV": {"here": 5, "at_the_same_sites_in_the_perfect_film": 2}}, "rough_addition_to_the_shifts_beside_the_defect_if_it_were_alone,_with_no_background_or_free_carriers,_as_a_point_charge_in_the_film's_calculated_static_permittivity_eV": 0.62, "mean_seconds_for_one_hole_on_16_vCPUs,_with_the_last_two_starting_from_r²SCAN's_orbitals": {"the start in PBEsol": 305, "r²SCAN": 460, "LAK": 537, "HSE06": 2860}, "run_times": ["r²SCAN ground state, with core levels and field gradients, in VASP, 2 runs (168 to 169 atoms): 758 to 839 s each on 16 vCPUs (Intel Xeon).", "single points with a core hole in r²SCAN, then LAK, then HSE06, in VASP, 2 runs (169 atoms): 3,732 to 4,595 s each on 16 vCPUs (AMD EPYC, Intel Xeon).", "LAK ground state, with core levels and field gradients, in VASP (169 atoms): 865 s on 16 vCPUs (AMD EPYC).", "HSE06 ground state, with core levels and field gradients, in VASP (169 atoms): 3,013 s on 16 vCPUs (Intel Xeon)."]}